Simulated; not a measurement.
{"formula": "K2Bi2SnS6", "space_group": "C2/m", "property": "band gap", "method": {"name": "HSE06, without phonons or spin–orbit coupling, but for the values that name the coupling", "program": "dft", "known_error": "In our tests on 56 compounds of Tl, Pb or Bi, HSE06 without spin–orbit coupling missed the measured gap by 0.5 eV on average, and was usually too wide."}, "notes": ["HSE06's band edges were sought on its k-mesh, at points where the ground state's bands lie at or near their edges, and where its own levels pointed to a narrower gap. So a place that symmetry doesn't fix is usually taken from those bands, and is only rough.", "The change that spin–orbit coupling makes to the gap is from HSE06 made self-consistent with it.", "In our tests on 16 gaps under 4 eV, HSE06 with the coupling was 0.2 eV narrower than measured on average, and it can be 1 eV narrower in an ionic crystal.", "Coordinates of k are in the reciprocal axes of the conventional cell."], "structure": {"cell": {"a": 6.916, "b": 11.818, "c": 7.842, "beta": 107.89}, "sites": [["K", "4g", 0, 0.1747, 0], ["Bi", "4h", 0, 0.3318, 0.5], ["Sn", "2c", 0, 0, 0.5], ["S", "4i", 0.2287, 0, 0.299], ["S", "8j", 0.2257, 0.1547, 0.7033]], "relaxed_in": "r²SCAN+rVV10", "starting_structure": "a calculated one from the Alexandria database"}, "values": {"band_gap_eV": 1.97, "gap_type": "indirect", "valence_top_at": "zone-boundary point k = (0.5, 0.5, 0)", "conduction_bottom_at": "near k = (0.65, 0, −0.56)", "least_direct_gap_eV": 2.32, "least_direct_gap_at": "zone-boundary point k = (0, 0, 0.5)", "band_gap_with_spin_orbit_eV": 1.69, "least_direct_gap_with_spin_orbit_eV": 1.82}, "ground_state": {"method": "r²SCAN+rVV10", "program": "dft", "energy_above_hull_meV_per_atom": 14, "band_gap_eV": 1.5, "band_gap_with_spin_orbit_eV": 1.36, "magnetic_order": "none"}, "run_times": {"this_property": ["HSE06 single point with band energies, 2 runs (11 atoms): 11 s (18 k-points, bands at 2 k-points) and 38 s (48 k-points, bands at 5 k-points) on 16 vCPUs.", "HSE06+SOC single point with band energies (11 atoms, 18 k-points, bands at 2 k-points): 88 s on 16 vCPUs (AMD EPYC).", "Together these used 37 vCPU-minutes."]}}